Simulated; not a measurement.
{"property": "local vibrational modes of a defect", "host": "bulk hexagonal BN", "formula": "BN", "defect": "C on a site of B", "symbol": "C_B", "charge": "+1", "space_group_of_the_host": "P6_3/mmc", "series": ["Local modes of an atom on a site of B in bulk hexagonal BN", "Local modes of C_B in bulk hexagonal BN, by charge", "Local modes of C_B(+1) across hosts"], "method": "Every value is calculated by DFT, and not measured, in the plane-wave PAW program VASP 6.6.1, and is in the meta-GGA r²SCAN unless it's under another method's name. The cell has 96 sites, on the measured lattice (Wyckoff, Crystal Structures, volume 1, 1963), with one mean-value k-point, a cutoff of 500 eV and the PAW files B_GW, C_GW_new and N_GW_new. Its charge has a uniform background, and its forces no correction for that. Each run began with a rough one in PBEsol, from neutral atoms, whose mismatch in charge can set off a BRMIX warning there. The form and spin that it starts from were the lowest at this charge in HSE06, in a search of many sites, shapes and spins in our DFT code, on an earlier build, in which this charge is stable for some Fermi levels. That leaves out states whose carrier spreads into the host's bands. Such a search misses a lower form in about 4% of cases. r²SCAN relaxed that start, and moved the light atom (C#1) by ±0.02 Å along three axes. The other force constants began as the perfect supercell's in r²SCAN, with guessed springs for new bonds. Those that a local mode needs were then calculated, by further moves along it, until at least 95% of it lay along calculated moves. That analysis is by our own code. To compare methods, the screened hybrid HSE06 and the GGAs PBEsol and RPBE were each set to relax the defect in that cell, and to move one light atom there along its stiffest axis. All keep that one lattice. Each method's own would change its values. There is no dispersion term, spin–orbit coupling, temperature or zero-point expansion of the lattice.", "lab_check": "For modes of heavier atoms, r²SCAN passed a check against 45 measured lines in semiconductors, with none in an oxide. It found no mode for one. Its harmonic values of the rest were 2.0% off on average and 9% at worst, and its changes between defects in one host were 8% off, with the right sign in 269 of the 270 that were over 3%. HSE06 was about 2% off, and PBEsol and RPBE 3 to 4% too low. Over both H and heavier atoms, 45 isotope shifts were 4.6% off. Most of the measured lines were read in abstracts, reviews and tables, and no mode in a gap of the host's bands was among them.", "known_error": "In 95 defects in oxides, nitrides and other crystals with wide gaps, a cell of about twice this size changed local modes by 0.5% on average and 2.6% at most, but for one that relaxed otherwise. A 2×2×2 k-mesh changed those of about 120 defects by 0.2% on average and 3% at most. Harder PAW files at 950 eV changed 115 defects' modes by 0.5% on average and 7% at most. Moving every atom changed three defects' by at most 0.2%. A mode near a band's edge can count as local in one cell and not in another, and one can be missed if it's weakly localised, above all in a gap, or if it lies mostly on a displaced neighbour. Under 1,000 cm⁻¹ HSE06's values, which come from its forces, are now and then rough. ", "definitions": "A local mode here lies outside the perfect crystal's phonon bands (over 1% above their top, or in a gap and 2.5% clear of them), and has at least 30% of its kinetic energy on the light atoms and their neighbours. The defect's other atoms may have modes of their own, which are given apart, and only where they were calculated and lie over 2% above the bands. The point group is that of the atoms within about 3 Å of the defect, to 0.05 Å. Modes that it makes degenerate are given as one, at their mean, since the cell's shape and its k-points can split them, and can lower the point group too. Wavenumbers are harmonic unless they're called anharmonic, and are for each element's commonest isotope. Whether a mode shows in infrared absorption or Raman scattering isn't calculated. A light atom's force constants and own wavenumbers are with every other atom held, along its three principal axes, and aren't lines of a spectrum. Its quartiles are those of the wavenumbers among which its kinetic energy along that axis is shared once all atoms move. Inside the host's bands these are rough, since they rest mostly on the perfect crystal's force constants, and are no sharp lines. A small v is a vacancy.", "structure_in_r²SCAN": {"shape": "One C lies on a 3-fold site of B, with 3 N at 1.37 Å.", "point_group": "D3h", "atoms_Å": {"C#1": "0.000 0.000 0.000", "N#2": "1.187 -0.686 0.000", "N#3": "-0.001 1.371 0.000", "N#4": "-1.189 -0.686 0.000"}, "largest_force_left_eV/Å": 0.005}, "electrons_in_r²SCAN": {"net_spin_μB": 0, "least_gap_within_one_spin_at_the_k_point_eV": 3.55, "energies_of_other_net_spins_above_it_unrelaxed_eV": {"2 μB": 3.75}}, "top_of_the_host's_phonon_bands_in_r²SCAN": "1541 cm⁻¹, from the force constants of a perfect cell of 168 sites. Those lack the long-range field of the longest longitudinal optical waves, which may lie higher, or in a gap. Without that field a gap among the optical bands can also close, and a mode in it then isn't listed.", "local_modes": "In r²SCAN none was found about C#1, whose motion is shared among the host's own modes, or only weakly localised.", "light_atoms_in_r²SCAN": [{"atom": "C#1", "neighbours_Å": {"N#2": 1.371, "N#3": 1.371, "N#4": 1.372}, "principal_axes": [{"axis": "0.46 -0.89 0.00", "force_constant_eV/Å²": 63.8, "own_wavenumber_cm⁻¹": 1202, "quartiles_cm⁻¹": [710, 1310, 1410]}, {"axis": "-0.89 -0.46 0.00", "force_constant_eV/Å²": 63.4, "own_wavenumber_cm⁻¹": 1199, "quartiles_cm⁻¹": [710, 1330, 1440]}, {"axis": "0.00 0.00 1.00", "force_constant_eV/Å²": 20.9, "own_wavenumber_cm⁻¹": 688, "quartiles_cm⁻¹": [650, 750, 800]}]}], "own_wavenumber_of_C#1_along_its_stiffest_axis": {"by_method_cm⁻¹": {"r²SCAN": 1202, "HSE06": 1221, "PBEsol": 1201, "RPBE": 1197}, "methods'_range_as_%_of_their_mean": 2.0}, "bonds_by_method_Å": {"mean from C#1 to N#2, N#3 and N#4": {"r²SCAN": 1.371, "HSE06": 1.368, "PBEsol": 1.372, "RPBE": 1.374}}, "host_crystal": {"primitive_cell_Å": ["2.5040 0.0000 0.0000", "-1.2520 2.1685 0.0000", "0.0000 0.0000 6.6610"], "supercell_matrices": {"96 sites": [[3, 0, 1], [-3, 0, 1], [-2, -4, -1]]}}, "run_times": ["r²SCAN relaxation, force constants and local modes, in VASP, in the small cell (96 atoms): 454 s on 16 vCPUs (AMD EPYC).", "HSE06 relaxation and displacements, in VASP, in the small cell (96 atoms): 935 s on 16 vCPUs (AMD EPYC).", "PBEsol relaxation and displacements, in VASP, in the small cell (96 atoms): 123 s on 16 vCPUs (AMD EPYC).", "RPBE relaxation and displacements, in VASP, in the small cell (96 atoms): 124 s on 16 vCPUs (AMD EPYC).", "r²SCAN single point at another spin, in VASP, in the small cell (96 atoms): 92 s on 16 vCPUs (AMD EPYC)."]}